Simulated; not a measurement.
{"formula": "KCrSe2", "space_group": "R-3m", "property": "band gap", "method": {"name": "HSE06, without phonons or spin–orbit coupling", "program": "dft", "known_error": "In our tests on 44 magnetic insulators of 3d metals, HSE06 missed the measured gap, mostly an edge of absorption, by 0.7 eV on average, and was usually too wide."}, "notes": ["The least direct gap is taken within one spin.", "HSE06's band edges were sought on its k-mesh, at points where the ground state's bands lie at or near their edges, and where its own levels pointed to a narrower gap. So a place that symmetry doesn't fix is usually taken from those bands, and is only rough.", "HSE06 can open a false gap in a magnetic chalcogenide, pnictide or intermetallic compound of V, Cr, Fe, Co or Ni that is really a metal, or make a real gap far too wide: in one of our tests three times the measured one.", "Coordinates of k are in the reciprocal axes of the conventional cell.", "The remaining notes are on the crystal's structure and ground state.", "r²SCAN can choose the wrong magnetic order, or give one to a crystal that really has none."], "caution": "The crystal's structure or ground state is in some doubt; see the notes after the results.", "structure": {"cell": {"a": 3.835, "c": 22.163}, "sites": [["K", "3a", 0, 0, 0], ["Cr", "3b", 0, 0, 0.5], ["Se", "6c", 0, 0, 0.2269]], "relaxed_in": "r²SCAN", "starting_structure": "a calculated one from the Alexandria database"}, "values": {"band_gap_eV": 1.6, "gap_type": "indirect", "valence_top_at": "Γ", "conduction_bottom_at": "near k = (0.25, 0, 0.8)", "least_direct_gap_eV": 2.18, "least_direct_gap_at": "near k = (0.21, 0, 0.85)"}, "ground_state": {"method": "r²SCAN", "program": "dft", "energy_above_hull_meV_per_atom": 0, "band_gap_eV": 1.23, "magnetic_order": "ferromagnetic", "kind_of_order_is_decided_in_this_method": false}, "notes_on_the_results": {"notes": ["Both edges belong to the majority spin.", "The remaining notes are on the crystal's structure and ground state.", "The magnetic order is undecided, since the lowest states are too close to rank with confidence.", "The gap depends on the order: in r²SCAN and on the same k-points, another state, with opposed spins and no net moment, has a gap that is 0.13 eV wider."]}, "run_times": {"this_property": ["HSE06 single point with band energies, 2 runs (4 atoms, 100 k-points, bands at 4 k-points, spin-polarised): 20 to 36 s each on 16 vCPUs (Intel Xeon).", "PBEsol+U single point, 6 runs (4 atoms, 32 k-points, spin-polarised): 5 to 8 s each on 4 vCPUs (Intel Xeon), summing to 43 s.", "PBEsol+U search for the lowest filling of the orbitals (4 atoms, 32 k-points, spin-polarised, light settings): 4 s on 4 vCPUs (Intel Xeon).", "Together these used 18 vCPU-minutes."]}}